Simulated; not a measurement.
{"formula": "La2NiZn7", "space_group": "P-4m2", "property": "Bader charges", "method": {"name": "r²SCAN, with Bader's analysis of the density", "program": "our DFT code", "known_error": "In our tests on over 100 crystals, our DFT code's and VASP's mean charges of an element differed by 0.01 e in the median, and by about 0.3 e at most, in perchlorates, where our DFT code's match a calculation with all the electrons."}, "notes": ["Sites are numbered by element in the order of the structure's list, and are given only where an element's atoms differ by 0.05 e or more.", "A Bader charge is not an oxidation state: in a salt it's usually smaller, and in an alloy it also counts how the atoms share the space.", "Our own script averages the atoms' charges, and gives any maximum of the density on a bond between two like atoms of a non-metal or metalloid to those atoms.", "Electrons between the atoms, as in an electride, count as an atom's unless the density has a maximum there."], "values": {"mean_charges_e": {"La": 1.49, "Ni": -0.56, "Zn": -0.35}, "charges_of_unlike_sites_e": {"Zn1": -0.3, "Zn2": -0.28, "Zn3": -0.31, "Zn4": -0.44, "Zn5": -0.33}, "mean_basin_volumes_Å3": {"La": 22.8, "Ni": 17.1, "Zn": 17.9}}, "structure": {"cell": {"a": 4.365, "c": 9.859}, "sites": [["La", "2g", 0, 0.5, 0.2386], ["Ni", "1a", 0, 0, 0], ["Zn", "1b", 0.5, 0.5, 0], ["Zn", "1c", 0.5, 0.5, 0.5], ["Zn", "1d", 0, 0, 0.5], ["Zn", "2g", 0, 0.5, 0.6311], ["Zn", "2g", 0, 0.5, 0.8831]], "relaxed_in": "r²SCAN", "starting_structure": "a calculated one from the Alexandria database"}, "ground_state": {"method": "r²SCAN", "program": "our DFT code", "energy_above_hull_meV_per_atom": 50, "magnetic_order": "none"}, "run_times": {"this_property": ["Our DFT code, r²SCAN single point with Bader charges (10 atoms, 486 k-points): 42 s on 4 vCPUs (AMD EPYC)."]}}